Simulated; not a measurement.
{"material": "A free film of monoclinic (P2₁/c) ZrO2 with (010) faces, 6 layers of cations thick, at its crystal's own lattice, with 2 × (HF taken up) on each face of the cell", "series": ["A free film of monoclinic (P2₁/c) ZrO2 with (010) faces, 6 layers of cations thick, at its crystal's own lattice, with both faces ended alike. What changes is the ending.", "A free film of ZrO2 with faces that come from the fluorite cube's {100}, 6 layers of cations thick, at its crystal's own lattice, with 2 × (HF taken up) on each face of the cell. What changes is the phase and its face.", "A free film of a compound in the phase monoclinic (P2₁/c) with (010) faces, 6 layers of cations thick, at its crystal's own lattice, with 2 × (HF taken up) on each face of the cell. What changes is the compound.", "A free film of monoclinic (P2₁/c) ZrO2 with (010) faces, 6 layers of cations thick, at its crystal's own lattice, with n × (HF taken up) on each face of the cell. What changes is the number n."], "method": "Plane-wave PAW DFT in VASP 6.6.1, with static nuclei and a 600 eV cutoff, on a neutral periodic film of Zr12O24F4H4 with 14 Å of vacuum and a dipole correction. It was cut from the crystal's r²SCAN+rVV10 structure (indexed on a cell of 5.130, 5.234 and 5.291 Å at 90.0°, 99.1° and 90.0°), with a face of 5.130 × 5.291 Å at 80.9°. Energies are on a 2×2 k-mesh that is shifted off Γ. Levels are on a 2×2 one with Γ, which can miss a band's edge, and so are HSE06's energies, as differences from r²SCAN+rVV10's. One-shot HSE06 is HSE06's energy and levels on r²SCAN+rVV10's orbitals, without self-consistency. There is no vibrational energy, substrate or electrode. The learned potential PET-MAD, with an electrostatic term of ours, relaxed 483 arrangements of a face on 1 cut of the crystal, with the inside held, and then 48 whole films. With its steps, r²SCAN+rVV10 relaxed 3 structures, and this is the lowest that keeps the phase. The others ended +0.01 and +0.02 eV from it. No larger cell was searched, and no other phase unless the film fell into it. Every atom was free, with no symmetry. The other functionals' values are single points on that structure and on its crystal's. By our own marks, a film keeps its phase if at most a twentieth of its middle layers' bonds break, as few are new, and as vectors they lie within 0.42 Å of the crystal's on average. A bond that moves by over 1.2 Å counts as broken.", "known_errors": ["We have no measured energy for this sort of ending.", "The crystals' ionisation energies in HSE06, one-shot or self-consistent, against 9 from photoemission on oxides and GaN: 7% off on average (our mark is 10%), and 3 are too large in size; the changes between them are 71% off (mark 50%), and 24 of 27 go the right way. This missed our marks.", "A search with twice the effort, from another seed, found a lower form, by over 0.02 J/m², in 3 of 34 films with an ending or moved ions that keep their phase. The largest gain was 0.09 J/m², or 8% of their mean surface energy.", "The records give the forms so found, but a film with no such start may have missed as much.", "With hydrogen on the faces, the levels depend on which of several nearly tied arrangements is lowest. In 33 of our first 94 watered films with several forms, those within 0.1 eV of each other differed by over 0.5 eV in the vacuum's step, and by up to 1.9 eV, or 30% of an ionisation energy.", "In PBEsol, Quantum ESPRESSO's energies for each area differ from VASP's by 1.1% on average, in 82 of our bare films.", "On average over the 319 of our bare ZrO2 films that had both, one-shot HSE06 differs from self-consistent HSE06 by 0.2% in the energy for each area, +0.05 eV (+0.6%) in the ionisation energy and +0.12 eV (+2.4%) in the gap."], "thickness_at_the_crystal's_density_nm": 1.57, "r²SCAN+rVV10_phase": "Of the 42 bonds that its middle has as cut, it has broken 0, and it has made 0 new. As vectors they lie 0.01 Å from the crystal's. The coordination there is 6.7. So it keeps its phase.", "energies": {"about": "The film's energy over that of its crystal and the gases, for the area of its two faces, so it's their mean. The cell takes up 4 HF, as free molecules at 0 K.", "surface_energy_J_per_m2": {"r²SCAN+rVV10": -0.847, "r²SCAN": -0.928, "PBEsol": -0.844, "LDA": -1.086, "one-shot HSE06": -0.821, "HSE06": -0.826}, "the_compound's_usual_phase": "monoclinic (P2₁/c)", "the_film's_energy_over_that_phase's_crystal_and_the_gases_meV_per_cation": {"r²SCAN+rVV10": -236.2, "r²SCAN": -258.6, "PBEsol": -235.2, "LDA": -302.9, "one-shot HSE06": -228.9, "HSE06": -230.3}, "coverage": "7.46 × (HF taken up) per nm²", "energy_of_the_change_from_the_bare_film_eV": {"for": "each (HF taken up)", "r²SCAN+rVV10": -2.048, "r²SCAN": -1.937, "PBEsol": -1.819, "LDA": -2.23, "one-shot HSE06": -1.77, "HSE06": -1.775, "methods_agree_on_the_sign": "yes"}}, "r²SCAN+rVV10_stress": {"about": "The film's stress beyond its crystal's, as the mean of its two faces. It's positive where a face would shrink, and x is along the cell's first axis.", "surface_stress_N_per_m": {"xx": -0.89, "yy": -1.19, "xy": -0.47}}, "levels_eV": {"the_top's_vacuum_over_the_bottom's": {"r²SCAN+rVV10": 0.0, "r²SCAN": 0.0, "PBEsol": 0.0, "LDA": 0.0, "HSE06": 0.0}, "about_the_edges": "Against the vacuum beside each face. The film's own edges are its last filled and first empty levels, wherever in the film they lie. The crystal's edges are those of the bulk, placed by the mean potential at the middle layers' cations, so they leave out surface states and confinement.", "the_film's_own_edges": {"r²SCAN+rVV10": {"top": {"ionisation_energy": 7.69, "electron_affinity": 3.38}, "bottom": {"ionisation_energy": 7.69, "electron_affinity": 3.37}, "gap": 4.31}, "one-shot HSE06": {"top": {"ionisation_energy": 8.43, "electron_affinity": 2.94}, "bottom": {"ionisation_energy": 8.42, "electron_affinity": 2.94}, "gap": 5.49}, "HSE06": {"top": {"ionisation_energy": 8.47, "electron_affinity": 3.07}, "bottom": {"ionisation_energy": 8.47, "electron_affinity": 3.07}, "gap": 5.4}}, "the_crystal's_edges": {"r²SCAN+rVV10": {"top": {"ionisation_energy": 7.61, "electron_affinity": 3.46}, "bottom": {"ionisation_energy": 7.6, "electron_affinity": 3.46}, "gap": 4.14}, "one-shot HSE06": {"top": {"ionisation_energy": 8.34, "electron_affinity": 3.03}, "bottom": {"ionisation_energy": 8.33, "electron_affinity": 3.02}, "gap": 5.31}, "HSE06": {"top": {"ionisation_energy": 8.38, "electron_affinity": 3.16}, "bottom": {"ionisation_energy": 8.38, "electron_affinity": 3.16}, "gap": 5.22}}, "change_in_the_crystal's_ionisation_energy_from_the_bare_film_as_the_faces'_mean": {"r²SCAN+rVV10": -0.47, "one-shot HSE06": -0.47, "HSE06": -0.45, "methods_agree_on_the_sign": "yes"}}, "r²SCAN+rVV10_structure": {"about": "Coordinations are Hoppe's effective ones, with their weighted bond lengths. An anion's charge is Bader's, with its hydrogens'. A face's anions are those down to 1.2 Å under its outer layer of cations.", "space_group_within_0.05_A": "Pc", "its_cut_leaves_two_like_faces": true, "the_crystal": {"coordination": 6.7, "bond_A": 2.143, "bader_charge_e": 2.67, "anions": ["4 O on 3 cations at 2.10 Å, -1.31 e", "4 O on 4 cations at 2.21 Å, -1.36 e"]}, "layers_of_cations_from_the_top": {"coordination": [6.8, 6.8, 6.7, 6.7, 6.8, 6.8], "bond_A": [2.119, 2.145, 2.142, 2.142, 2.145, 2.118], "bader_charge_e": [2.73, 2.67, 2.67, 2.67, 2.67, 2.73]}, "spacings_between_them_A": [2.618, 2.62, 2.616, 2.62, 2.618], "their_changes_from_the_crystal's_percent": [0.1, 0.1, 0.0, 0.1, 0.1], "each_face's_anions_and_any_foreign_ones_inside": {"top": ["1 F on 1 cation at 1.99 Å, -0.75 e", "1 F on 2 cations at 2.13 Å, -0.76 e", "1 O on 3 cations at 2.11 Å, -1.31 e", "2 OH on 2 cations at 2.12 Å, -0.65 e"], "bottom": ["1 F on 1 cation at 1.99 Å, -0.75 e", "1 F on 2 cations at 2.13 Å, -0.76 e", "1 O on 3 cations at 2.11 Å, -1.31 e", "2 OH on 2 cations at 2.12 Å, -0.65 e"]}, "cell_A": [[5.13, 0.0, 0.0], [0.84, 5.224, 0.0], [0.0, 0.0, 30.4]], "fractional_positions": {"F": "0.0932 0.6263 0.7703; 0.5519 0.9995 0.7556; 0.5519 0.4993 0.2444; 0.0936 0.1257 0.2297", "H": "0.7357 0.5792 0.7694; 0.1208 0.2784 0.7634; 0.1209 0.7782 0.2366; 0.7357 0.0788 0.2306", "O": "0.6092 0.5171 0.7501; 0.0648 0.1492 0.7446; 0.9367 0.8432 0.6876; 0.4392 0.5192 0.6732; 0.4488 0.0182 0.6708; 0.9261 0.3414 0.6562; 0.0711 0.6634 0.6013; 0.5526 0.9820 0.5877; 0.5518 0.4823 0.5848; 0.0732 0.1639 0.5703; 0.9272 0.8398 0.5156; 0.4483 0.5218 0.5014; 0.4484 0.0218 0.4986; 0.9272 0.3398 0.4844; 0.0732 0.6638 0.4297; 0.5519 0.9821 0.4152; 0.5526 0.4819 0.4123; 0.0711 0.1632 0.3987; 0.9262 0.8412 0.3438; 0.4489 0.5180 0.3292; 0.4392 0.0190 0.3268; 0.9367 0.3430 0.3124; 0.0647 0.6488 0.2554; 0.6094 0.0170 0.2499", "Zr": "0.2850 0.7919 0.7243; 0.7197 0.2137 0.7064; 0.7254 0.7122 0.6368; 0.2772 0.2923 0.6217; 0.2770 0.7919 0.5502; 0.7237 0.2118 0.5359; 0.7237 0.7117 0.4641; 0.2770 0.2919 0.4498; 0.2772 0.7921 0.3783; 0.7254 0.2120 0.3632; 0.7198 0.7135 0.2936; 0.2850 0.2916 0.2757"}}, "run_times": ["a crystal's r²SCAN+rVV10 relaxation in VASP, with steps from PET-MAD (12 atoms): 274 s on 16 vCPUs (AMD EPYC).", "a search of the faces with the learned potential PET-MAD, 5 runs (36 to 44 atoms): 97 to 252 s each on 16 vCPUs (AMD EPYC, Intel Xeon).", "a film's r²SCAN+rVV10 relaxation in VASP, with steps from PET-MAD, 4 runs (36 to 44 atoms): 477 to 737 s each on 16 vCPUs (AMD EPYC, Intel Xeon).", "relaxations with the learned potential PET-MAD, 3 runs (36 to 44 atoms): 27 to 37 s each on 8 vCPUs (AMD EPYC, Intel Xeon).", "a film's single points in VASP, in r²SCAN+rVV10, r²SCAN, PBEsol and the LDA, with Bader's charges by critic2, 2 runs (36 to 44 atoms): 552 to 730 s each on 16 vCPUs (AMD EPYC, Intel Xeon).", "a film's one-shot HSE06 single point in VASP, after one in r²SCAN+rVV10, 2 runs (36 to 44 atoms): 327 to 672 s each on 16 vCPUs (AMD EPYC, Intel Xeon).", "a film's HSE06 single point in VASP, after one in r²SCAN+rVV10, 2 runs (36 to 44 atoms): 2,090 to 2,909 s each on 32 vCPUs (AMD EPYC).", "a crystal's single points in VASP, in r²SCAN+rVV10, r²SCAN, PBEsol and the LDA, with Bader's charges by critic2 (12 atoms): 173 s on 8 vCPUs (AMD EPYC).", "a crystal's one-shot HSE06 single point in VASP, after one in r²SCAN+rVV10, 2 runs (12 atoms): 112 to 197 s each on 8 vCPUs (AMD EPYC).", "a crystal's HSE06 single point in VASP, after one in r²SCAN+rVV10 (12 atoms): 1,066 s on 16 vCPUs (AMD EPYC).", "a crystal's single points in VASP, in r²SCAN+rVV10, r²SCAN, PBEsol and the LDA, with Bader's charges by critic2 (12 atoms): 179 s on 16 vCPUs (AMD EPYC).", "a crystal's HSE06 single point in VASP, after one in r²SCAN+rVV10 (12 atoms): 1,148 s on 32 vCPUs (AMD EPYC).", "a molecule's r²SCAN+rVV10 relaxation in VASP, and its single points in the other functionals (2 atoms): 496 s on 16 vCPUs (AMD EPYC)."]}